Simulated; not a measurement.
{"formula": "La2V2N3", "space_group": "C2/m", "property": "band gap", "method": {"name": "HSE06, without phonons or spin–orbit coupling", "program": "dft", "known_error": "In our tests HSE06 left no gap in two magnets that are measured to have one of about 1 eV or more."}, "notes": ["The calculation keeps the crystal's symmetry, so it could miss a gap that needs orbitals or charges to order, or atoms to pair.", "The remaining notes are on the crystal's structure and ground state.", "r²SCAN can give a metal moments that are too large, or that the real one lacks, and can choose the wrong order."], "values": {"band_gap_eV": 0.0, "sizes_of_the_largest_moments_within_atomic_spheres_μB": {"V": 1.11}}, "structure": {"cell": {"a": 11.875, "b": 3.402, "c": 5.729, "beta": 117.25}, "sites": [["La", "4i", 0.3972, 0, 0.1898], ["V", "4i", 0.1641, 0, 0.3262], ["N", "2a", 0, 0, 0], ["N", "4i", 0.2574, 0, 0.7162]], "relaxed_in": "r²SCAN", "starting_structure": "a calculated one from the Alexandria database"}, "ground_state": {"method": "r²SCAN", "program": "dft", "energy_above_hull_meV_per_atom": 75, "band_gap_eV": 0.0, "magnetic_order": "antiferromagnetic"}, "run_times": {"this_property": ["HSE06 single point with band energies (14 atoms, 72 k-points, bands at 10 k-points, spin-polarised): 58 s on 16 vCPUs (Intel Xeon).", "PBEsol+U single point, 5 runs (14 atoms, 18 k-points, spin-polarised): 5 to 8 s each on 4 vCPUs (AMD EPYC), summing to 34 s.", "PBEsol+U search for the lowest filling of the orbitals (14 atoms, 18 k-points, spin-polarised, light settings): 17 s on 4 vCPUs (AMD EPYC).", "HSE06 single point (14 atoms, 72 k-points, spin-polarised): 49 s on 16 vCPUs (Intel Xeon).", "Together these used 32 vCPU-minutes."]}}